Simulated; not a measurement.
{"formula": "BaSr2Bi2", "space_group": "P-3m1", "property": "Seebeck coefficient against doping and temperature", "of": {"carriers": "electrons"}, "method": {"name": "Boltzmann equation at a constant relaxation time, on HSE06's bands with spin–orbit coupling, as our own script fitted them to its levels and r²SCAN's", "program": "The DFT code and BoltzTraP2 26.3.1", "known_error": "In our only tests with gaps over 1 eV in r²SCAN, on three oxides and TiCoSb, whose gaps reach 2.2 eV, it fell short of all 14 measured coefficients, typically by a third. Our checks add no k-points between the lines that a note describes, so a value can occasionally be off by several times what they show, above all where many bands cross near an edge, as in a supercell."}, "notes": ["Each mass is that of one parabolic band with as many electrons and the same conductivity or Seebeck coefficient. Those are of the electrons alone, and count the undoped crystal's own among them.", "The values without an axis are for grains of all orientations side by side.", "While one sign of carrier conducts, the coefficient depends on how the relaxation time changes with energy, and not on its length. The second set of values has scattering in proportion to the density of states, which in doped crystals missed measurements by more, nearly always falling short, and sometimes had the wrong sign.", "Doping only moves the Fermi level in the static crystal's bands, which is crude at 10²¹ per cm³. Phonon drag and polarons are left out, and whether the crystal can be so doped or so heated isn't calculated.", "The remaining notes are on the crystal's structure and ground state.", "Without spin–orbit coupling, the gap in r²SCAN+rVV10 of a compound of Pb, Bi or Po can be far wider than the real one, as it is in PbTe and Bi₂Te₃.", "With spin–orbit coupling a gap in r²SCAN+rVV10 is usually too narrow, so it needn't be nearer the real one than the gap without."], "values": {"net_doping_per_cm3": [1e+18, 1e+19, 1e+20, 1e+21], "seebeck_coefficient_microvolt_per_K": {"300 K": [-237, -117, -104, -47], "600 K": [-449, -282, -182, -83], "900 K": [-587, -404, -244, -110]}, "seebeck_coefficient_with_scattering_by_density_of_states_microvolt_per_K": {"300 K": [-179, -26, 80, -5], "600 K": [-304, -121, 27, -4], "900 K": [-406, -214, -40, 8]}, "seebeck_coefficient_by_axis_microvolt_per_K": {"a": {"300 K": [-238, -120, -107, -41], "600 K": [-452, -285, -181, -76], "900 K": [-588, -403, -241, -102]}, "c": {"300 K": [-234, -112, -99, -56], "600 K": [-442, -276, -182, -95], "900 K": [-584, -407, -251, -122]}}, "conductivity_over_relaxation_time_1e18_per_ohm_m_s": {"300 K": [0.21, 1.6, 7.4, 40], "600 K": [0.11, 0.96, 6.3, 38], "900 K": [0.065, 0.62, 5.2, 35]}, "conductivity_over_relaxation_time_by_axis_1e18_per_ohm_m_s": {"a": {"300 K": [0.2, 1.5, 7.4, 39], "600 K": [0.1, 0.92, 6.2, 36], "900 K": [0.063, 0.6, 5.0, 33]}, "c": {"300 K": [0.24, 1.8, 7.5, 44], "600 K": [0.12, 1.0, 6.5, 42], "900 K": [0.07, 0.66, 5.5, 40]}}, "undoped_seebeck_coefficient_microvolt_per_K": {"600 K": -492, "900 K": -367}, "undoped_seebeck_coefficient_with_scattering_by_density_of_states_microvolt_per_K": {"600 K": -828, "900 K": -543}, "undoped_seebeck_coefficient_by_axis_microvolt_per_K": {"a": {"600 K": -753, "900 K": -490}, "c": {"600 K": -175, "900 K": -198}}, "undoped_conductivity_over_relaxation_time_1e18_per_ohm_m_s": {"600 K": 0.00018, "900 K": 0.01}, "undoped_conductivity_over_relaxation_time_by_axis_1e18_per_ohm_m_s": {"a": {"600 K": 0.00015, "900 K": 0.0088}, "c": {"600 K": 0.00025, "900 K": 0.013}}, "undoped_carriers_of_each_sign_per_cm3": {"600 K": 1300000000000000.0, "900 K": 1.2e+17}, "fermi_level_above_the_conduction_band_bottom_eV": {"300 K": [0.01, 0.1, 0.21, 0.39], "600 K": [-0.1, 0.02, 0.17, 0.37], "900 K": [-0.27, -0.09, 0.1, 0.35]}, "conductivity_mass_in_electron_masses": {"300 K": [0.13, 0.17, 0.38, 0.7], "600 K": [0.26, 0.29, 0.45, 0.73], "900 K": [0.44, 0.45, 0.54, 0.8]}, "seebeck_mass_in_electron_masses": {"300 K": [0.13, 0.2, 0.81, 1.6], "600 K": [0.35, 0.44, 0.88, 1.5], "900 K": [0.73, 0.77, 1.0, 1.3]}, "highest_power_factor_over_relaxation_time_1e10_W_per_m_K2_s": {"300 K": 9.1, "600 K": 29, "900 K": 46}, "doping_at_that_power_factor_per_cm3": {"300 K": 3e+20, "600 K": 5e+20, "900 K": 6e+20}, "seebeck_coefficient_at_that_power_factor_microvolt_per_K": {"300 K": -79, "600 K": -111, "900 K": -143}, "with_a_coefficient_of_at_least_100_microvolt_per_K": {"highest_power_factor_over_relaxation_time_1e10_W_per_m_K2_s": {"300 K": 8.3}, "doping_at_that_power_factor_per_cm3": {"300 K": 1e+20}, "seebeck_coefficient_at_that_power_factor_microvolt_per_K": {"300 K": -100}}, "gap_of_these_bands_eV": 1.01}, "structure": {"cell": {"a": 5.523, "c": 8.289}, "sites": [["Ba", "1a", 0, 0, 0], ["Sr", "2d", "1/3", "2/3", 0.3486], ["Bi", "2d", "1/3", "2/3", 0.768]], "relaxed_in": "r²SCAN+rVV10", "starting_structure": "a calculated one from the Alexandria database"}, "ground_state": {"method": "r²SCAN+rVV10", "program": "dft", "energy_above_hull_meV_per_atom": 6, "magnetic_order": "none"}, "notes_on_the_results": {"notes": ["The bands are r²SCAN's, corrected by a fit to HSE06's own levels at 45 k-points. Near the edges the fit misses a point that is left out of it by about 7 meV, on average.", "The bands have a gap of 1.01 eV, against a gap of 1.06 eV in r²SCAN with spin–orbit coupling.", "Within 0.3 eV of their bottom, the conduction bands have minima at Γ (one valley) and at M (3 valleys, 0.17 eV higher). Valleys with a barrier of under 15 meV between them count as one. Where two bands cross, the interpolation can make the crossing look like a valley.", "The sums count the calculated bands' states within 1.2 eV of the band edges, with BoltzTraP2's limit on the Fermi function's argument (fd._FD_XMAX) set to 60. For the second set, our script finds the mean squared velocity at each energy in bins of 0.005 meV, on up to eight randomly shifted k-meshes.", "BoltzTraP2 interpolated the bands from 272 k-points that symmetry leaves distinct, and misses further points near the edges by about 2 meV. The crystal's lattice planes lie up to 8.3 Å apart, so each k-point near a band edge was put on a line of 20 across the zone, at right angles to those planes. As a check, the sums were repeated with lines of half as many, and with a Fourier series that is smoother from one line to the next, each time with other random shifts. That changes the given tables of Seebeck coefficients and conductivities by 2% or less, with a coefficient's size taken as at least 86 μV/K and at most 500.", "The undoped values hang on the gap, and the coefficient above all on the assumption that electrons and holes have the same relaxation time. At 600 K they hold only for a perfect crystal, since a real one's defects can outnumber so few carriers. At 300 K so few carriers cross the gap that they aren't given.", "The highest power factor is sought among the dopings of 10¹⁷ to 10²¹ per cm³ that give the coefficient the carriers' own sign, and leave the Fermi level within 0.5 eV of the gap. At 300 K its coefficient is under 100 μV/K in size, so the carriers' own conduction of heat would leave a poor thermoelectric."]}, "run_times": {"this_property": ["r²SCAN single point, 2 runs (5 atoms): 6 s (48 k-points) and 8 s (240 k-points) on 4 vCPUs (AMD EPYC).", "r²SCAN single point with band energies, 2 runs (5 atoms, 48 k-points): 5 s (bands at 9 k-points) and 8 s (bands at 38 k-points) on 4 vCPUs (AMD EPYC).", "r²SCAN+SOC single point with band energies, 2 runs (5 atoms, 48 k-points): 9 s (bands at 31 k-points) and 20 s (bands at 86 k-points) on 16 vCPUs (AMD EPYC).", "r²SCAN+SOC single point with band energies, 4 runs (5 atoms, 48 k-points): from 9 s (bands at 3 k-points) to 14 s (bands at 12 k-points) on 4 vCPUs (AMD EPYC), summing to 46 s.", "Gaussian-process model of a hybrid's correction to the bands, 3 runs: 1 s each on 4 vCPUs (Intel Xeon), summing to 3 s.", "HSE06+SOC single point with band energies, 2 runs (5 atoms, 36 k-points, light settings): 72 s (bands at 17 k-points) and 74 s (bands at 21 k-points) on 16 vCPUs (AMD EPYC).", "r²SCAN+SOC single point with band energies, 2 runs (5 atoms, 48 k-points): 18 s (bands at 106 k-points) and 18 s (bands at 105 k-points) on 16 vCPUs (Intel Xeon).", "BoltzTraP2, band interpolation and Boltzmann transport, 3 runs (5 atoms, 6 bands): from 7 s (182 irreducible k-points) to 13 s (272 irreducible k-points) on 4 vCPUs (AMD EPYC), summing to 30 s.", "BoltzTraP2, band interpolation and search for valleys (5 atoms, 6 bands, 67 irreducible k-points): 4 s on 4 vCPUs (AMD EPYC).", "Together these used 64 vCPU-minutes."]}}